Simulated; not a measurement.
{"formula": "TaW3", "space_group": "Cmcm", "property": "surface energy and work function", "of": {"face": "(0 0 1)", "termination": "TaW3, with TaW3 at 2.26 Å beneath it as cut"}, "method": {"name": "r²SCAN on a slab", "program": "dft", "known_error": "In our r²SCAN tests, work functions were 0.2 eV too low on average and up to 0.7 (37 faces of 16 crystals), and five elements' mean surface energies within 21% of measurement; compounds' are untested."}, "notes": ["The surface stress is rough: in our test on one face of a metal, it went from 0.8 to 1.9 N/m with the mesh and the thickness.", "The cut breaks 31.2 W–W (2.76 to 3.20 Å), 20.8 Ta–W (2.78 to 3.20 Å) and 3.5 Ta–Ta (3.19 Å) bonds per nm², for the two new faces together.", "The slab is bare and stoichiometric. A learned potential (PET-OMat) chose its cut and starting positions, from which r²SCAN relaxed it. A reconstruction may have been missed, and no other thickness was tried.", "The values leave out spin–orbit coupling."], "structure": {"cell": {"a": 6.389, "b": 9.036, "c": 4.521}, "sites": [["Ta", "4c", 0, 0.1243, 0.25], ["W", "4c", 0, 0.6257, 0.25], ["W", "8g", 0.2473, 0.3749, 0.25]], "relaxed_in": "r²SCAN", "starting_structure": "a calculated one from the Alexandria database", "slab": {"atoms": 24, "thickness_A": 13.6, "surface_cell": {"a": 5.53, "b": 5.53, "gamma": 109.5}}}, "values": {"surface_energy_J_per_m2": 3.37, "work_function_eV": 4.77, "tensile_surface_stress_averaged_over_directions_N_per_m": 4.4, "outer_atoms_move_out_from_slab_middle_A": {"Ta": 0.0, "W": -0.08}}, "ground_state": {"method": "r²SCAN", "program": "dft", "energy_above_hull_meV_per_atom": 8, "magnetic_order": "none"}, "run_times": {"this_property": ["The learned potential PET-OMat, first guess at the structure, which DFT may not use (8 atoms): 8 s on 4 vCPUs (AMD EPYC).", "The learned potential PET-OMat, screening and relaxations of candidate slabs, 3 runs (at most 112 atoms): from 17 s (1 face) to 2.0 min (12 faces) on 16 vCPUs (AMD EPYC), summing to 2.8 min.", "r²SCAN relaxation in a fixed cell, 3 runs (24 atoms, cell with vacuum, 6 steps): from 25 s (48 k-points) to 34 s (49 k-points) on 16 vCPUs (AMD EPYC), summing to 89 s.", "r²SCAN single point, 6 runs: from 11 s (8 atoms, 1,500 k-points) to 36 s (24 atoms, 120 k-points, cell with vacuum) on 16 vCPUs (AMD EPYC), summing to 2.2 min.", "Together these used 1.7 vCPU-hours.", "These runs were for 3 cuts of its faces together."]}}